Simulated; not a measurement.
{"formula": "LaMg2Cu9", "space_group": "P6_3/mmc", "property": "orbital make-up of the electronic states", "method": {"name": "r²SCAN, with Löwdin's projections of the states", "program": "our DFT code", "known_error": "In our tests on 61 crystals, our DFT code and VASP agreed within 0.05 eV on a centre and 1 point on a share nine times in ten, but another choice of orbitals often changes a share by 10 to 60% of itself, and typically moves a centre by 0.1 eV, or by 0.3 for an early metal's d and 0.7 for a metal's p."}, "notes": ["Our DFT code projects the states on free atoms' orbitals, made orthogonal by Löwdin's method, and our own script averages over energy, so counts and shares are approximate.", "A shell's centre is the mean energy of the middle 80% of its filled states, over all its element's atoms, and its marks are the means around their 10% and 90% points. Its count includes its share of the bonds, so a formally empty shell has one too.", "Energies are from the Fermi level, and states are counted down to −12 eV, or −17 for La 5d. A shell may have gaps between its marks, so its centre is a mean and needn't be a level. Weight in a distant band can pull a mark far out, and the centre too.", "Densities of states are of both spins, and are converged to about 5%, except beside narrow peaks and in dips. Those at the Fermi level are averaged over about 0.1 eV, so beside a steep edge they take in its tail.", "The d shell of La is wide enough to take in part of the neighbours' states, so its weight in the filled states and at the Fermi level can be too high.", "The f shell of La is empty in the free atom, so its count is mixed in from other states, and its weight in the filled states and at the Fermi level depends much on the projection."], "caution": "Some of these results are doubtful; see the notes after them.", "values": {"filled_shells": {"La 5d": {"electrons_per_atom": 2.8, "centre_eV": -2.86, "lower_mark_eV": -5.6, "upper_mark_eV": -0.2}, "La 4f": {"electrons_per_atom": 0.2, "centre_eV": -2.36, "lower_mark_eV": -4.4, "upper_mark_eV": -0.2}, "Cu 3d": {"electrons_per_atom": 9.8, "centre_eV": -3.16, "lower_mark_eV": -4.3, "upper_mark_eV": -2.1}}, "states_at_the_fermi_level_per_eV_per_atom": 0.38, "mean_states_per_eV_per_atom_in_ranges_from_the_fermi_level": {"−1.5 to 0 eV": 0.37, "−0.3 to 0 eV": 0.46, "0 to 0.3 eV": 0.37, "0 to 1.5 eV": 0.37}, "shares_at_the_fermi_level_percent": {"La 5d": 21, "Cu 3d": 20, "La 4f": 2, "the rest": 57}, "states_at_the_fermi_level_per_eV_per_atom_of_its_element": {"La 5d": 0.98, "La 4f": 0.097, "Cu 3d": 0.1}}, "structure": {"cell": {"a": 5.039, "c": 16.077}, "sites": [["La", "2c", "1/3", "2/3", 0.25], ["Mg", "4f", "1/3", "2/3", 0.0297], ["Cu", "2a", 0, 0, 0], ["Cu", "2b", 0, 0, 0.25], ["Cu", "2d", "1/3", "2/3", 0.75], ["Cu", "12k", 0.1677, 0.3354, 0.622]], "relaxed_in": "r²SCAN", "starting_structure": "a calculated one from the Materials Project"}, "ground_state": {"method": "r²SCAN", "program": "our DFT code", "energy_above_hull_meV_per_atom": 0, "magnetic_order": "none"}, "notes_on_the_results": {"notes": ["Within 1.5 eV of the Fermi level the density of states, per eV and atom and averaged over about 0.1 eV, is highest (0.51) at −0.15 eV. Within 1.5 eV of the Fermi level it is lowest (0.19) at the upper end of that range.", "The rest of the states lies in shells that aren't named, such as most elements' outer s, or in no orbital, as between the atoms. At the Fermi level it is so large that the named shells are a poor description. Most metals' empty p shells aren't projected on, so their neighbours' counts and shares take in part of that weight."]}, "run_times": {"this_property": ["Our DFT code, r²SCAN single point with density of states (24 atoms, 192 k-points, 900-point k-mesh for the density of states): 46 s on 16 vCPUs (AMD EPYC)."]}}